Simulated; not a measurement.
{"formula": "Ca4Pt3Ge", "space_group": "Pmm2", "property": "plasma frequency and Fermi velocity", "method": {"name": "r²SCAN", "program": "The DFT code and BoltzTraP2 26.3.1", "known_error": "In our tests on 28 metals, its plasma frequencies missed the measured ones by 13% in the median and were mostly too high, most of all in the magnets Fe and FeSn, at 1.7 and 2.6 times the measured."}, "notes": ["BoltzTraP2 interpolated the bands from 195 irreducible k-points. The sums over the Fermi surface are at 300 K, without spin–orbit coupling. The plasma frequency is Drude's, unscreened. All electrons are taken to have one mean free path λ, which isn't calculated. Correlations that make electrons heavier are left out."], "structure": {"cell": {"a": 4.098, "b": 4.391, "c": 10.598}, "sites": [["Ca", "1a", 0, 0, 0], ["Ca", "1b", 0, 0.5, 0.2998], ["Ca", "1c", 0.5, 0, 0.509], ["Ca", "1d", 0.5, 0.5, 0.7805], ["Pt", "1a", 0, 0, 0.7252], ["Pt", "1b", 0, 0.5, 0.5705], ["Pt", "1c", 0.5, 0, 0.1994], ["Ge", "1d", 0.5, 0.5, 0.0934]], "relaxed_in": "r²SCAN", "starting_structure": "a calculated one from the Alexandria database"}, "values": {"plasma_frequency_eV": 3.18, "rms_fermi_velocity_1e5_m_per_s": 4.39, "resistivity_times_mean_free_path_1e-16_ohm_m2": 24.5, "lowest_plasma_frequency_eV": 1.48, "highest_plasma_frequency_eV": 3.89, "resistivity_times_mean_free_path_along_best_axis_1e-16_ohm_m2": 17.1, "resistivity_times_mean_free_path_along_worst_axis_1e-16_ohm_m2": 93.1}, "ground_state": {"method": "r²SCAN", "program": "dft", "energy_above_hull_meV_per_atom": 74, "magnetic_order": "none"}, "notes_on_the_results": {"notes": ["The plasma frequency is 3.89 eV along b, 3.61 along a and 1.48 along c, with a root mean square of 3.18. On their own k-mesh, these sums have 0.48 states per eV and atom at the Fermi level.", "The resistivity times λ is 17.1 × 10⁻¹⁶ Ω m² along b, 18.8 along a and 93.1 along c, with a harmonic mean of 24.5."]}, "run_times": {"this_property": ["r²SCAN single point with band energies (8 atoms, 240 k-points, bands at 82 k-points): 28 s on 4 vCPUs (AMD EPYC).", "r²SCAN single point with band energies, 2 runs (8 atoms, 240 k-points): 16 s (bands at 195 k-points) and 29 s (bands at 320 k-points) on 16 vCPUs.", "BoltzTraP2, band interpolation and Boltzmann transport, 2 runs (8 atoms, 4 bands): 4 s (82 irreducible k-points) and 4 s (195 irreducible k-points) on 4 vCPUs (Intel Xeon).", "Together these used 14 vCPU-minutes."]}}